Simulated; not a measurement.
{"formula": "Cu2NiAl", "space_group": "P4/mmm", "property": "relaxed structure and formation energy", "method": {"name": "r²SCAN", "program": "dft", "known_error": "On alloys and other crystals with few anions or none in our tests, it missed measured formation enthalpies by 0.05 eV per atom and volumes by 1.5% on average. Its competing phases and elements may have used any of our builds. Put on one zero, their energies agreed within 0.13 meV per atom in nine of ten, but about one magnetic run in fifty ended in another state."}, "notes": ["A learned potential took the relaxation's first steps, and DFT finished it. No distortion of lower symmetry was looked for, except any that an order of spins or orbitals brings, so the crystal may be unstable against one.", "The hull is built from a list of measured and predicted phases of these elements, in the same method. Most of those were relaxed by a learned potential and then loosely by DFT, which in a few left the potential's cell as it was.", "In our tests the cohesive energies of 22 transition metals missed by 0.4 eV per atom on average, and a compound carries its elements' errors in proportion.", "The states at the Fermi level are averaged over about 0.1 eV.", "The formation energy is relative to fcc Cu, ferromagnetic fcc Ni and fcc Al.", "Our list of phases has no other structure of this formula, so none was compared."], "values": {"formation_energy_eV_per_atom": -0.286, "energy_above_hull_meV_per_atom": 52, "cohesive_energy_eV_per_atom": 4.29, "band_gap_eV": 0.0, "states_at_fermi_level_per_eV_per_atom": 0.5, "unenhanced_sommerfeld_coefficient_mJ_per_K2_per_mol_of_atoms": 1.17, "density_g_per_cm3": 7.6, "volume_Å3_per_atom": 11.62, "magnetic_order": "none", "dimensions_of_bonding": 3, "is_polar": false, "nearest_neighbours_Å": {"Cu–Cu": 2.5, "Ni–Al": 2.5}, "neighbours": {"Cu": "4 Cu at 2.50 Å, 4 Ni at 2.57 Å and 4 Al at 2.57 Å [cuboctahedron]", "Ni": "4 Al at 2.50 Å and 8 Cu at 2.57 Å [cuboctahedron]", "Al": "4 Ni at 2.50 Å and 8 Cu at 2.57 Å [cuboctahedron]"}, "shortest_distances_of_other_pairs_Å": {"Ni–Ni": 3.53, "Al–Al": 3.53}, "lowest_mixture_of_other_formulas": [{"formula": "NiAl", "space_group": "Pm-3m", "share_of_atoms": 0.5, "formation_energy_eV_per_atom": -0.676, "structure_is_from": "the Materials Project"}, {"formula": "Cu", "share_of_atoms": 0.5}], "energy_above_that_mixture_meV_per_atom": 52}, "structure": {"cell": {"a": 3.531, "c": 3.728}, "sites": [["Cu", "2e", 0, 0.5, 0.5], ["Ni", "1a", 0, 0, 0], ["Al", "1c", 0.5, 0.5, 0]], "relaxed_in": "r²SCAN", "before_relaxation": {"source": "a calculated one from the Alexandria database", "space_group": "P4/mmm", "cell": {"a": 3.574, "c": 3.764}, "sites": [["Cu", "2e", 0, 0.5, 0.5], ["Ni", "1a", 0, 0, 0], ["Al", "1c", 0.5, 0.5, 0]]}}, "notes_on_the_results": {"notes": ["The relaxed crystal is itself among the listed phases, one from Alexandria.", "No lower state came from starting with parallel or opposed spins."]}, "run_times": {"relaxation_and_ground_state": ["The learned potential PET-OMat, first guess at the structure, which DFT may not use (4 atoms): 13 s on 4 vCPUs (AMD EPYC).", "r²SCAN single point, 12 runs: from 5 s (4 atoms, 686 k-points, light settings) to 16 s (8 atoms, 360 k-points, spin-polarised, light settings) on 4 vCPUs (AMD EPYC), summing to 98 s.", "r²SCAN relaxation (4 atoms, 768 k-points, 6 steps): 10 s on 4 vCPUs (AMD EPYC).", "r²SCAN relaxation (4 atoms, 4,394 k-points, 6 steps): 11 s on 16 vCPUs (AMD EPYC).", "r²SCAN single point with band energies (4 atoms, 896 k-points, bands at 382 k-points): 8 s on 4 vCPUs (AMD EPYC).", "Together these used 12 vCPU-minutes."]}}